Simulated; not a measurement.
{"property": "core-level binding energies and their shifts (XPS)", "surface": "bare monoclinic ZrO₂(001)", "species": "SiMe3Cl (chlorotrimethylsilane), after a reaction on the surface. It is split into C3H9Si (bonded to the surface's O) and Cl (bonded to the surface's Zr). Within the adsorbate 1 Si–Cl bond opened. Within the slab 1 Zr–O bond opened and 1 Zr–O bond formed.", "structure_from": "r²SCAN+rVV10 in our DFT code relaxed it, after a search with a learned potential. That search was for the whole adsorbate and met this product on the way, so other products may lie lower, and the barrier to it wasn't calculated. In that functional it lies at -2.99 eV from the clean slab and the free adsorbate.", "series": ["Core levels of the products of the adsorption of SiMe3Cl on monoclinic ZrO₂(001), changing how the surface is ended"], "slab": "The slab was cut from the bulk crystal, with 4 trilayers, of which the lowest is held. Its back is bare and relaxed. Here its cell has 64 O, 32 Zr, Si, 3 C, 9 H and Cl in all, on 1.07 nm², which makes 0.93 of the added species per nm². The clean face is metastable, as a rearranged form of a slab of 96 atoms lies about 0.3 eV lower in r²SCAN+rVV10.", "definition": "A binding energy is the energy that takes one electron out of that atom's core shell, with the other electrons relaxed and the nuclei held, as in the main line of an X-ray photoelectron spectrum (XPS). It counts from the clean face's vacuum level, with the substrate's own lines held where they are on the clean face, as spectra are aligned in practice. A measured spectrum counts from the sample's Fermi level, and so lies several eV lower, so it's the distances between the lines here, the substrate's included, that compare with one. A shift is this line less the other, so that a positive one is a higher binding energy. Its initial-state part is the change in the depth of the shell's Kohn–Sham level without a hole, and its final-state part is the rest, which is negative where the hole is better screened. Satellites, multiplets and vibrations are left out.", "method": "Plane-wave PAW DFT in VASP 6.6.1, in r²SCAN, HSE06 and PBEsol, all on that one structure, with a cutoff of 450 eV, real-space projectors, Gaussian smearing of 0.05 eV, the Γ point, and the Coulomb kernel cut off across the vacuum. The PAW files are O, Zr_sv, Si_GW, C, H and Cl_GW. Each energy is the difference of two self-consistent total energies, with and without the hole (ΔSCF). The hole is spherical and has no spin, and the rest of the core is frozen. The runs have no spin. The electron leaves the slab. Our own classical correction turns the thin slab, with a hole in every cell, into a thick solid with one hole. It treats the hole as a charge in a layered dielectric (after Komsa and Pasquarello, Phys. Rev. Lett. 110, 095505, 2013), whose permittivity is the slab's own answer to a field in r²SCAN. With a hole the bands' fillings are held, with few or no empty bands, so VASP's warnings of too few bands and of their order are expected. The energy is minimised until a step gains under 3 meV, or for at most 16 steps (twice, if those still gain over 30), in PBEsol from the ground state's orbitals, and then in each other functional from the last one's. That aims at the state which grows out of the ground state, though where the hole pulls an empty level down, electrons can drift into it. Charges are Bader's, from critic2, and count the hole's own. They're only a rough guide to a shift, since a hole makes its atom's basin swell, and the border between two atoms of one element moves easily. So a species' gain of Bader electrons overstates what the hole draws from the slab, most of all where its atom is bonded to the surface. A bond here is a distance within about 0.4 Å of the sum of two covalent radii. For H that is 0.3 Å, so a line's fragment may be named without an H that bridges to the surface.", "scale": "The calculation gives only differences, so each functional is made to match one measured line of each element, which no shift depends on: Si 2p3/2 at 107.1 eV in SiH4 gas (our estimate from the 107.3 eV that Ozaki et al., 2016 give for Si 2p, which we take for the doublet's centre); Cl 2p3/2 at 207.39 eV in HCl gas (as given by Beach, 1985); C 1s at 290.84 eV in CH4 gas (as given by Wang and Chong, 2025); Zr 3d5/2 at 178.8 eV from the Fermi level in zirconium (as given by the X-Ray Data Booklet), with HSE06 made to match r²SCAN on ZrCl4 gas instead; O 1s at 539.9 eV in H2O gas (as given by Ozaki et al., 2016). ", "known_errors": "Our lab check was on OH, water and small molecules on oxides, half of them on TiO₂. r²SCAN missed 14 measured shifts between two lines of one element in one sample by 0.30 eV on average, or 11% of their mean size (HSE06 by 0.31 eV and PBEsol by 0.29 eV), and by 1.1 at most, and had the right sign in 14 of the 14 of 0.2 eV or more. It missed 4 distances between lines of unlike elements by 0.34 eV on average, or 0.16% (HSE06 by 0.26 eV and PBEsol by 0.53 eV), and by 0.5 at most. That met our own marks. It had no case like this one, with such a species on this sort of substrate, so these values' errors may be larger. A transition metal's own line in a compound is less sure: r²SCAN missed 6 measured shifts of Ti, Cr, Fe and Co between gases by 0.45 eV on average, or 18% (HSE06 by 0.30 eV). The scale of Zr is set in a metallic crystal, and carries over to other materials less well. On such scales r²SCAN's binding energies of gases were off from measurements by -0.1 to +0.1 eV for Sn, -1.2 to -0.3 eV for Ti, -1.1 to -0.3 eV for Cr, +0.3 to +0.4 eV for Fe and +0.2 to +0.9 eV for Co (at most 0.3%), and no other element was tested. A distance between such a line and another element's has that error too, and shifts between like compounds should be surer. On the molecules by which we chose the PAW files, r²SCAN's shifts differed on average from those of all-electron PySCF, whose whole core relaxes, by 0.18 eV for Si (7%; 6 molecules; 0.11 eV in the final-state part alone), 0.09 eV for Cl (3%; 7 molecules; 0.03 eV in the final-state part alone), 0.05 eV for C (1%; 10 molecules; 0.03 eV in the final-state part alone), 0.05 eV for Zr (2%; 4 molecules; 0.05 eV in the final-state part alone) and 0.03 eV for O (2%; 8 molecules; 0.05 eV in the final-state part alone). In tests on a few insulators and semiconductors, a line moved by 0.03 eV on average and 0.16 at most with the holes twice as far apart, at the same coverage (21 holes, in PBEsol); by 0.03 eV on average and 0.10 at most with a thicker slab (9 holes, in PBEsol); by 0.01 eV on average and 0.08 at most with a finer k-mesh (15 holes, in PBEsol); by 0.03 eV on average and 0.13 at most with a cutoff of 600 eV and exact projectors (9 holes, in r²SCAN). Between our thin slabs of one compound, the distance of the substrate's own lines from each other varies by up to about 0.4 eV (0.7 in SrTiO₃). No shift of a surface species from a free molecule was checked against measurements, and such a one also has the error of the face's vacuum level. The lines are for this coverage, and include the field of the species in the other cells. In three PBEsol tests outside metals, a quarter of the coverage moved a line by 0.14 to 0.37 eV, or 14 to 27% of the species' change to the vacuum level. A line also depends on its structure: bonds 0.02 Å shorter moved one molecule's Hf 4f by 0.22 eV.", "substrate": {"about": "Its own lines are of a hole on one atom near the clean slab's middle, which is only 5 Å under its outermost atoms, moved by their initial-state shifts to the mean of that element's atoms there.", "binding_energy_eV": {"Zr 3d5/2": {"r²SCAN": 187.24, "HSE06": 187.28, "PBEsol": 186.89}, "O 1s": {"r²SCAN": 535.68, "HSE06": 535.68, "PBEsol": 535.82}}, "standard_deviation_of_those_atoms'_levels_in_r²SCAN_eV": {"Zr": 0.01, "O": 0.16}, "electronic_permittivity_in_the_slab's_middle_in_r²SCAN": 4.5, "change_of_the_vacuum_level_from_the_clean_face's_in_r²SCAN_eV": -0.18}, "lines": [{"line": "Si 2p3/2", "atom": "Si1", "which_is": "Si in C3H9Si, bonded to 3 C, and to O of the surface", "atoms_like_it_with_itself": 1, "bond_lengths_ang": {"C": [1.86, 1.87, 1.87], "surface O": [1.69]}, "height_over_the_clean_face's_outermost_heavy_atom_ang": 1.8, "binding_energy_eV": {"r²SCAN": 106.03, "HSE06": 106.06, "PBEsol": 105.99}, "shifts": [{"from": "free SiMe3Cl's Si bonded to 3 C and Cl", "eV": {"r²SCAN": -0.89, "HSE06": -0.89, "PBEsol": -0.9}, "initial-state_part_in_r²SCAN_eV": 0.13, "final-state_part_in_r²SCAN_eV": -1.02}], "in_r²SCAN": {"bader_charge_without_and_with_the_hole_e": [2.89, 2.2], "species'_gain_of_bader_electrons_with_the_hole": 0.26, "correction_for_the_hole's_images_already_included_eV": 3.37}}, {"line": "Cl 2p3/2", "atom": "Cl2", "which_is": "Cl, bonded to 2 Zr of the surface", "atoms_like_it_with_itself": 1, "bond_lengths_ang": {"surface Zr": [2.48, 2.9]}, "height_over_the_clean_face's_outermost_heavy_atom_ang": 0.9, "binding_energy_eV": {"r²SCAN": 204.1, "HSE06": 204.14, "PBEsol": 204.14}, "shifts": [{"from": "free SiMe3Cl's Cl bonded to Si", "eV": {"r²SCAN": -1.22, "HSE06": -1.16, "PBEsol": -1.18}, "initial-state_part_in_r²SCAN_eV": 0.42, "final-state_part_in_r²SCAN_eV": -1.64}], "in_r²SCAN": {"bader_charge_without_and_with_the_hole_e": [-0.7, 0.03], "species'_gain_of_bader_electrons_with_the_hole": 0.23, "correction_for_the_hole's_images_already_included_eV": 3.12}}, {"line": "C 1s", "atom": "C3", "which_is": "C in C3H9Si, bonded to 3 H and Si", "atoms_like_it_with_itself": 3, "bond_lengths_ang": {"H": [1.09, 1.09, 1.1], "Si": [1.87]}, "height_over_the_clean_face's_outermost_heavy_atom_ang": 2.5, "binding_energy_eV": {"r²SCAN": 289.23, "HSE06": 289.27, "PBEsol": 289.28}, "shifts": [{"from": "free SiMe3Cl's C bonded to 3 H and Si", "eV": {"r²SCAN": -0.91, "HSE06": -0.9, "PBEsol": -0.92}, "initial-state_part_in_r²SCAN_eV": 0.15, "final-state_part_in_r²SCAN_eV": -1.06}], "in_r²SCAN": {"bader_charge_without_and_with_the_hole_e": [-0.7, -1.43], "species'_gain_of_bader_electrons_with_the_hole": 0.11, "range_of_the_like_atoms'_initial-state_shifts_from_this_one_eV": [-0.13, 0.1], "correction_for_the_hole's_images_already_included_eV": 3.47}}, {"line": "Zr 3d5/2", "atom": "Zr4", "which_is": "surface Zr bonded to 6 O, and to Cl of the species", "atoms_like_it_with_itself": 1, "bond_lengths_ang": {"O": [2.0, 2.05, 2.11, 2.15, 2.25, 2.55], "species Cl": [2.9]}, "height_over_the_clean_face's_outermost_heavy_atom_ang": -1.1, "binding_energy_eV": {"r²SCAN": 187.11, "HSE06": 187.14, "PBEsol": 186.78}, "shifts": [{"from": "the substrate's own line", "eV": {"r²SCAN": -0.13, "HSE06": -0.14, "PBEsol": -0.12}, "initial-state_part_in_r²SCAN_eV": -0.19, "final-state_part_in_r²SCAN_eV": 0.06}], "in_r²SCAN": {"bader_charge_without_and_with_the_hole_e": [2.61, 2.64], "correction_for_the_hole's_images_already_included_eV": 2.91}}, {"line": "O 1s", "atom": "O5", "which_is": "surface O bonded to 2 Zr, and to Si of the species", "atoms_like_it_with_itself": 1, "bond_lengths_ang": {"Zr": [2.09, 2.29], "species Si": [1.69]}, "height_over_the_clean_face's_outermost_heavy_atom_ang": 0.1, "binding_energy_eV": {"r²SCAN": 536.43, "HSE06": 536.43, "PBEsol": 536.5}, "shifts": [{"from": "the substrate's own line", "eV": {"r²SCAN": 0.75, "HSE06": 0.75, "PBEsol": 0.68}, "initial-state_part_in_r²SCAN_eV": 0.16, "final-state_part_in_r²SCAN_eV": 0.59}], "in_r²SCAN": {"bader_charge_without_and_with_the_hole_e": [-1.51, -0.89], "correction_for_the_hole's_images_already_included_eV": 3.12}}, {"line": "Zr 3d5/2", "atom": "Zr6", "which_is": "surface Zr bonded to 4 O, and to Cl of the species", "atoms_like_it_with_itself": 1, "bond_lengths_ang": {"O": [1.92, 1.97, 2.12, 2.13], "species Cl": [2.48]}, "height_over_the_clean_face's_outermost_heavy_atom_ang": -0.9, "binding_energy_eV": {"r²SCAN": 187.19, "HSE06": 187.23, "PBEsol": 186.87}, "shifts": [{"from": "the substrate's own line", "eV": {"r²SCAN": -0.04, "HSE06": -0.05, "PBEsol": -0.02}, "initial-state_part_in_r²SCAN_eV": -0.21, "final-state_part_in_r²SCAN_eV": 0.17}], "in_r²SCAN": {"bader_charge_without_and_with_the_hole_e": [2.53, 2.56], "correction_for_the_hole's_images_already_included_eV": 2.94}}, {"line": "Zr 3d5/2", "atom": "Zr7", "which_is": "surface Zr bonded to 6 O", "atoms_like_it_with_itself": 1, "bond_lengths_ang": {"O": [2.04, 2.06, 2.09, 2.12, 2.28, 2.29]}, "height_over_the_clean_face's_outermost_heavy_atom_ang": -0.9, "binding_energy_eV": {"r²SCAN": 187.24, "HSE06": 187.29, "PBEsol": 186.9}, "shifts": [{"from": "the substrate's own line", "eV": {"r²SCAN": 0.0, "HSE06": 0.01, "PBEsol": 0.01}, "initial-state_part_in_r²SCAN_eV": -0.09, "final-state_part_in_r²SCAN_eV": 0.09}], "in_r²SCAN": {"bader_charge_without_and_with_the_hole_e": [2.64, 2.69], "correction_for_the_hole's_images_already_included_eV": 2.93}}], "agreement_of_the_functionals": {"shifts_whose_sign_they_agree_on": 5, "shifts_whose_sign_they_disagree_on": 0, "other_shifts_within_0.1_eV_of_zero_in_one_or_more": 2, "their_mean_span": "0.03 eV, or 6% of the shifts' mean size"}, "clean_face's_top_atoms'_binding_energies_in_r²SCAN_eV": ["O bonded to 2 Zr, 0.2 Å deep: 534.88", "Zr bonded to 5 O, 0.9 Å deep: 187.20", "Zr bonded to 6 O, 1.1 Å deep: 187.10", "O bonded to 3 Zr, 1.7 Å deep: 535.98", "O bonded to 4 Zr, 2.0 Å deep: 535.97", "O bonded to 4 Zr, 2.6 Å deep: 535.77"], "structure": {"about": "In Å, with z along the outward normal. The atoms with lines are numbered, and the rest of the species and the slab's nearest atoms follow.", "cell_ang": [[10.255, 0.0, 0.0], [0.0, 10.464, 0.0], [0.0, 0.0, 24.0]], "atoms": ["Si1 0.00 0.00 0.00", "Cl2 -3.73 -0.40 -0.89", "C3 1.70 0.37 0.67", "Zr4 -5.53 -1.53 -2.88", "O5 0.17 -0.22 -1.67", "Zr6 -3.56 1.33 -2.66", "Zr7 -8.45 1.04 -2.67", "H 1.64 0.45 1.76", "H 2.42 -0.41 0.43", "H 2.10 1.33 0.32", "C -0.64 -1.60 0.71", "H 0.07 -2.41 0.55", "H -0.80 -1.49 1.79", "H -1.60 -1.88 0.28", "C -1.15 1.43 0.36", "H -1.91 1.17 1.10", "H -0.59 2.29 0.72", "H -1.68 1.78 -0.53", "O -4.62 2.65 -1.74", "O -2.02 2.35 -3.35", "O -6.82 -0.16 -2.18", "O -9.53 2.55 -1.81", "O -6.98 -2.82 -3.53", "O -7.16 2.43 -3.46", "Zr -0.09 -1.80 -3.00", "O -4.57 -3.10 -1.85", "O -9.00 -0.50 -4.03", "O -4.05 -0.33 -3.88", "O -4.46 2.20 -4.39", "O -6.32 -0.77 -4.84", "O -9.52 2.07 -4.39", "O -4.23 -3.07 -4.44", "O 0.83 -3.14 -1.84", "Zr -10.78 3.68 -2.88", "Zr -5.75 3.78 -2.94", "O -11.49 -0.66 -4.62", "Zr -2.87 3.26 -5.29", "Zr -8.02 3.23 -5.28", "Zr -5.15 0.63 -5.65", "Zr -7.90 -1.93 -5.37", "Zr -10.27 0.60 -5.63", "Zr -3.18 -4.13 -2.73"]}, "run_times": ["the ground state of a slab in VASP, in PBEsol and then r²SCAN and then HSE06, with its answer to a field (110 atoms): 1,860 s on 16 vCPUs (Intel Xeon).", "a core hole of a slab in VASP, in PBEsol and then r²SCAN and then HSE06, 7 runs (110 atoms): 818 to 1,045 s each on 16 vCPUs (Intel Xeon)."]}